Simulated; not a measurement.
{"formula": "Sc8Ge3SeS4", "space_group": "R-3m", "property": "relaxed structure and formation energy", "method": {"name": "r²SCAN", "program": "dft", "known_error": "On compounds other than oxides and halides in our tests, it missed measured formation enthalpies by 0.06 eV per atom and volumes by 1.6% on average. Its competing phases and elements may have used any of our builds. Put on one zero, their energies agreed within 0.13 meV per atom in nine of ten, but about one magnetic run in fifty ended in another state."}, "notes": ["A learned potential took the relaxation's first steps, and DFT finished it. No distortion of lower symmetry was looked for, except any that an order of spins or orbitals brings, so the crystal may be unstable against one.", "The hull is built from a list of measured and predicted phases of these elements, in the same method. Most of those were relaxed by a learned potential and then loosely by DFT, which in a few left the potential's cell as it was.", "In our tests the cohesive energies of 22 transition metals missed by 0.4 eV per atom on average, and a compound carries its elements' errors in proportion.", "The states at the Fermi level are averaged over about 0.1 eV.", "A label such as Sc1 counts that element's sites, in the structure's order.", "The formation energy is relative to hcp Sc (ferromagnetic in r²SCAN, unlike the real metal; the moments lower that metal by about 40 meV per Sc atom), diamond Ge, trigonal Se and orthorhombic S₈.", "Our list of phases has no other structure of this formula, so none was compared."], "values": {"formation_energy_eV_per_atom": -1.663, "energy_above_hull_meV_per_atom": 13, "cohesive_energy_eV_per_atom": 5.3, "band_gap_eV": 0.0, "states_at_fermi_level_per_eV_per_atom": 0.24, "unenhanced_sommerfeld_coefficient_mJ_per_K2_per_mol_of_atoms": 0.57, "density_g_per_cm3": 4.21, "volume_Å3_per_atom": 19.36, "magnetic_order": "none", "dimensions_of_bonding": 3, "is_polar": false, "nearest_neighbours_Å": {"Sc–S": 2.64, "Sc–Ge": 2.67, "Sc–Se": 2.73}, "neighbours": {"Sc1": "3 Ge at 2.69 Å and 3 S at 2.69 Å", "Sc2": "3 S (1 at 2.64 and 2 at 2.70 Å), 2 Ge at 2.67 Å and 1 Se at 2.73 Å [ScS₃Se, with angles of 89, 90 and 179°]", "Ge": "6 Sc (4 at 2.67 and 2 at 2.69 Å) [octahedron]", "Se": "6 Sc at 2.73 Å [SeSc₆ octahedron]", "S1": "6 Sc at 2.64 Å [SSc₆ octahedron]", "S2": "6 Sc (2 at 2.69 and 4 at 2.70 Å) [SSc₆ octahedron]"}, "shortest_distances_of_other_pairs_Å": {"Sc–Sc": 3.71, "Ge–Ge": 3.79}, "lowest_mixture_of_other_formulas": [{"formula": "Sc3GeS2", "space_group": "Immm", "share_of_atoms": 0.75, "formation_energy_eV_per_atom": -1.76, "structure_is_from": "Alexandria"}, {"formula": "Sc3GeSe2", "space_group": "Immm", "share_of_atoms": 0.188, "formation_energy_eV_per_atom": -1.603, "structure_is_from": "OQMD"}, {"formula": "ScGe", "space_group": "Cmcm", "share_of_atoms": 0.062, "formation_energy_eV_per_atom": -0.895, "structure_is_from": "the Materials Project"}], "energy_above_that_mixture_meV_per_atom": 13}, "structure": {"cell": {"a": 7.588, "c": 18.641}, "sites": [["Sc", "6c", 0, 0, 0.25], ["Sc", "18h", 0.1629, 0.8371, 0.0832], ["Ge", "9d", 0.5, 0, 0.5], ["Se", "3b", 0, 0, 0.5], ["S", "3a", 0, 0, 0], ["S", "9e", 0.5, 0, 0]], "relaxed_in": "r²SCAN", "before_relaxation": {"source": "a calculated one from the Alexandria database", "space_group": "R-3m", "cell": {"a": 7.59, "c": 18.684}, "sites": [["Sc", "6c", 0, 0, 0.251], ["Sc", "18h", 0.1634, 0.8366, 0.0824], ["Ge", "9d", 0.5, 0, 0.5], ["Se", "3b", 0, 0, 0.5], ["S", "3a", 0, 0, 0], ["S", "9e", 0.5, 0, 0]]}}, "notes_on_the_results": {"notes": ["Through its 3 S, Sc1 shares edges with 3 Sc, and corners with 9 Sc (Sc–S–Sc 89 to 180°). Through its 1 Se and 3 S, Sc2 shares edges with 5 Sc, and corners with 10 Sc (Sc–S/Se–Sc 89 to 180°). That count leaves out Ge.", "No lower state came from starting with parallel spins."]}, "run_times": {"relaxation_and_ground_state": ["The learned potential PET-MAD, first guess at the structure, which DFT may not use (16 atoms): 11 s on 4 vCPUs (Intel Xeon).", "r²SCAN single point, 2 runs (16 atoms): 12 s (5×5×5 k-mesh, light settings) and 13 s (3×3×3 k-mesh, spin-polarised) on 4 vCPUs (AMD EPYC).", "r²SCAN single point, 3 runs (16 atoms): from 7 s (5×5×5 k-mesh, spin-polarised, light settings) to 16 s (9×9×9 k-mesh) on 16 vCPUs (AMD EPYC), summing to 31 s.", "r²SCAN relaxation (16 atoms, 5×5×5 k-mesh, 6 steps): 14 s on 16 vCPUs (AMD EPYC).", "r²SCAN single point with band energies (16 atoms, 196 k-points, bands at 101 k-points): 16 s on 16 vCPUs (AMD EPYC).", "Together these used 19 vCPU-minutes."]}}